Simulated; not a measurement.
{"formula": "Sn2TaSe6", "space_group": "C2/m", "property": "one free layer's structure and bands, and the energy to peel it off the crystal", "method": {"name": "r²SCAN+rVV10", "program": "dft", "known_error": "In our tests its exfoliation energies lay within the wide scatter of measurements for three crystals and 35% under the one measurement for a fourth, and of gapless layers only graphene has been compared, whose work function it put 0.3 eV too low."}, "notes": ["The layer's values leave out spin–orbit coupling.", "The shortest contact between the crystal's layers is Se–Se.", "The layer was relaxed with about 14 Å of vacuum between its images, keeping its symmetry, and wasn't tested for distortions or unstable vibrations. Its cell is converged to about 0.3% by its stress, with any steps made between relaxations in fixed cells.", "The space group and the ground state are the bulk crystal's, as are the sizes of the errors in the later notes, though their warnings about the method hold for the layer too."], "caution": "Some of these results are doubtful; see the notes after them.", "structure": {"free_layer": {"layer_group_in_its_standard_setting": "c2/m11", "cell": {"a": 3.695, "b": 10.265, "gamma": 100.37}, "columns": ["element", "x", "y", "height_Å"], "atoms": [["Sn", 0.6679, 0.3358, -0.044], ["Sn", 0.3321, 0.6642, 0.044], ["Ta", 0.0, 0.0, 0.0], ["Se", 0.2243, 0.4486, -1.616], ["Se", 0.5515, 0.103, -1.531], ["Se", 0.8962, 0.7925, -1.496], ["Se", 0.1038, 0.2075, 1.496], ["Se", 0.4485, 0.897, 1.531], ["Se", 0.7757, 0.5514, 1.616]], "relaxed_in": "r²SCAN+rVV10"}, "bulk_crystal": {"cell": {"a": 16.972, "b": 3.697, "c": 7.62, "beta": 102.41}, "sites": [["Sn", "4i", 0.333, 0, 0.6619], ["Ta", "2a", 0, 0, 0], ["Se", "4i", 0.1557, 0, 0.0694], ["Se", "4i", 0.1681, 0, 0.5939], ["Se", "4i", 0.5009, 0, 0.758]], "relaxed_in": "r²SCAN+rVV10", "starting_structure": "a calculated one from the Alexandria database"}}, "values": {"exfoliation_energy_meV_per_Å2": 17.1, "exfoliation_energy_meV_per_atom": 71, "exfoliation_energy_from_a_better_stacking_meV_per_Å2": 18.1, "layer_band_gap_eV": 0.0, "layer_states_at_fermi_level_per_eV_per_atom": 0.18, "layer_work_function_eV": 5.35, "layer_magnetic_order": "none", "layer_thickness_between_outermost_nuclei_Å": 3.23, "layer_strain_when_freed_percent": {"least": -0.2, "greatest": -0.1}, "layer_spacing_in_the_crystal_Å": 6.24, "shortest_contact_between_layers_Å": 3.67}, "ground_state": {"method": "r²SCAN+rVV10", "program": "dft", "energy_above_hull_meV_per_atom": 43, "magnetic_order": "none"}, "notes_on_the_results": {"notes": ["By an estimate from runs of rigid layers, the crystal would gain 1.0 meV/Å² by sliding its layers to another stacking."]}, "run_times": {"this_property": ["r²SCAN+rVV10 single point, 12 runs (9 atoms): from 12 s (90 k-points, cell with vacuum) to 48 s (990 k-points) on 16 vCPUs (AMD EPYC), summing to 6.9 min.", "r²SCAN+rVV10 relaxation in a fixed cell, 4 runs (9 atoms, 90 k-points, cell with vacuum): from 19 s (4 steps) to 21 s (5 steps) on 16 vCPUs (AMD EPYC), summing to 78 s.", "r²SCAN+rVV10 single point with band energies (9 atoms, 90 k-points, bands at 96 k-points, cell with vacuum): 26 s on 16 vCPUs (AMD EPYC).", "Together these used 2.3 vCPU-hours."]}}